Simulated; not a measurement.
{"formula": "BaSnGeO5", "space_group": "C2/c", "property": "large polarons", "method": {"name": "r²SCAN, by Fröhlich's model and Feynman's solution of it, from the band masses, the Born charges and the vibrations at Γ", "program": "dft", "known_error": "In our tests on six simple semiconductors and halides, the electrons' coupling lay within 20% of the value that follows from measurements in five (listed by Devreese, arXiv:cond-mat/0004497) and was half of it in CuCl (whose measured phonon we took from memory), and holes, edges of d or f bands and compounds of Pb, Bi or Po weren't tested."}, "notes": ["Spin–orbit coupling is left out. Where an edge is made of the levels of Sn, other than s levels, it can change that carrier's mass severalfold, and the other values change with the mass.", "Masses are in electron masses, at the polar phonons' energy from each band edge, and α is the Fröhlich coupling. The model leaves out short-range forces, which can trap a carrier whatever its α.", "Here k is in the reciprocal vectors of the cell that is given.", "The remaining notes are on the crystal's structure and ground state.", "The gap in r²SCAN is typically 20 to 30% too narrow, by our tests."], "caution": "Some of these results are doubtful; see the notes after them.", "structure": {"cell": {"a": 7.101, "b": 9.57, "c": 7.412, "beta": 113.46}, "sites": [["Ba", "4e", 0, 0.3382, 0.25], ["Sn", "4a", 0, 0, 0], ["Ge", "4e", 0, 0.6918, 0.25], ["O", "4e", 0, 0.0688, 0.25], ["O", "8f", 0.096, 0.2026, 0.6099], ["O", "8f", 0.1896, 0.4205, 0.9142]], "relaxed_in": "r²SCAN", "starting_structure": "a calculated one from the Alexandria database"}, "values": {"electron_frohlich_coupling": 1.94, "electron_polaron_binding_meV": 104, "electron_polaron_mass_m_e": 0.51, "hole_frohlich_coupling": 6.06, "hole_polaron_binding_meV": null, "hole_polaron_mass_m_e": null, "mean_longitudinal_polar_phonon_meV": 52}, "ground_state": {"method": "r²SCAN", "program": "dft", "energy_above_hull_meV_per_atom": 19, "magnetic_order": "none"}, "notes_on_the_results": {"notes": ["ε∞ is 3.60 and ε₀ is 11.7, and 1/ε∞ − 1/ε₀, as a mean over directions, is 0.192. The longitudinal polar modes that screen most lie between 26 and 100 meV. One mean stands for them only roughly.", "Electrons, at Γ: the conductivity mass is 0.35, and α uses ⟨√m⟩² = 0.35. Summed over the polar modes, α is 1.94, and with a mean phonon of 52 meV the length √(ħ/2mω) is 14.4 Å. The polaron is bound by 104 meV, and its mass is 0.51.", "Holes, at a point near k = (0.41, 0.07, −0.03): the conductivity mass is 2.9, and α uses ⟨√m⟩² = 3.8. Summed over the polar modes, α is 6.06, and with a mean phonon of 54 meV the length √(ħ/2mω) is 4.3 Å. The polaron is bound by 369 meV, and its mass is 140. With the band's anisotropy, the coupling is taken to add to the polaron's mass as α = 8.60 would in a round band. By direction and band, the masses run from about 1.3 to 14 or more, so one mass stands for them only roughly. The polaron's binding and mass count as no value, since so strongly coupled a carrier may well trap itself and hop, which a large polaron's model doesn't describe."]}, "run_times": {"this_property": ["r²SCAN DFPT Γ-point phonons, permittivity and Born charges with their ground state (16 atoms, 45 k-points, further k-points of its own for the field's response): 58 s on 16 vCPUs (Intel Xeon).", "r²SCAN single point with band energies, 2 runs (16 atoms, 45 k-points): 19 s (bands at 105 k-points) and 40 s (bands at 393 k-points) on 16 vCPUs (Intel Xeon).", "r²SCAN single point with band energies (16 atoms, 45 k-points, bands at 1 k-point): 18 s on 4 vCPUs (Intel Xeon).", "Together these used 32 vCPU-minutes."]}}